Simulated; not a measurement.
{"formula": "Ba3Ag3Ga", "space_group": "C2/m", "property": "orbital make-up of the electronic states", "method": {"name": "r²SCAN, with Löwdin's projections of the states", "program": "our DFT code", "known_error": "In our tests on 61 crystals, our DFT code and VASP agreed within 0.05 eV on a centre and 1 point on a share nine times in ten, but another choice of orbitals often changes a share by 10 to 60% of itself, and typically moves a centre by 0.1 eV, or by 0.3 for an early metal's d and 0.7 for a metal's p."}, "notes": ["Our DFT code projects the states on free atoms' orbitals, made orthogonal by Löwdin's method, and our own script averages over energy, so counts and shares are approximate.", "A shell's centre is the mean energy of the middle 80% of its filled states, over all its element's atoms, and its marks are the means around their 10% and 90% points. Its count includes its share of the bonds, so a formally empty shell has one too.", "Energies are from the Fermi level, and states are counted down to −12 eV, or −17 for Ba 5p, Ga 4s and Ga 4p. A shell may have gaps between its marks, so its centre is a mean and needn't be a level. Weight in a distant band can pull a mark far out, and the centre too.", "Densities of states are of both spins, and are converged to about 5%, except beside narrow peaks and in dips. Those at the Fermi level are averaged over about 0.1 eV, so beside a steep edge they take in its tail.", "The rest of the states lies in shells that aren't named, such as most elements' outer s, or in no orbital, as between the atoms. Most metals' empty p shells aren't projected on, so their neighbours' counts and shares take in part of that weight.", "The empty d shell of Ba is projected on for the shares, and not for the counts.", "The d shell of Ba is wide enough to take in part of the neighbours' states, so its weight at the Fermi level can be too high.", "These states are calculated without spin–orbit coupling, which would split Ba 5p."], "values": {"filled_shells": {"Ba 5p": {"electrons_per_atom": 6.0, "centre_eV": -14.38, "lower_mark_eV": -14.7, "upper_mark_eV": -14.1}, "Ag 4d": {"electrons_per_atom": 9.9, "centre_eV": -4.98, "lower_mark_eV": -5.4, "upper_mark_eV": -4.5}, "Ga 4s": {"electrons_per_atom": 1.6, "centre_eV": -5.98, "lower_mark_eV": -7.4, "upper_mark_eV": -1.8}, "Ga 4p": {"electrons_per_atom": 2.9, "centre_eV": -1.79, "lower_mark_eV": -5.8, "upper_mark_eV": -0.3}}, "states_at_the_fermi_level_per_eV_per_atom": 0.66, "mean_states_per_eV_per_atom_in_ranges_from_the_fermi_level": {"−1.5 to 0 eV": 0.46, "−0.3 to 0 eV": 0.6, "0 to 0.3 eV": 0.72, "0 to 1.5 eV": 0.96}, "shares_at_the_fermi_level_percent": {"Ba 5d": 57, "Ga 4p": 17, "Ag 4d": 2, "Ga 4s": 1, "the rest": 23}, "states_at_the_fermi_level_per_eV_per_atom_of_its_element": {"Ba 5d": 0.87, "Ag 4d": 0.037, "Ga 4s": 0.04, "Ga 4p": 0.78}}, "structure": {"cell": {"a": 12.433, "b": 4.73, "c": 16.642, "beta": 109.28}, "sites": [["Ba", "4i", 0.0291, 0, 0.3922], ["Ba", "4i", 0.1031, 0, 0.9209], ["Ba", "4i", 0.2448, 0, 0.2389], ["Ag", "4i", 0.3219, 0, 0.4608], ["Ag", "4i", 0.4005, 0, 0.9205], ["Ag", "4i", 0.4514, 0, 0.7596], ["Ga", "4i", 0.2525, 0, 0.601]], "relaxed_in": "r²SCAN", "starting_structure": "a calculated one from the Alexandria database"}, "ground_state": {"method": "r²SCAN", "program": "our DFT code", "energy_above_hull_meV_per_atom": 47, "magnetic_order": "none"}, "notes_on_the_results": {"notes": ["Within 1.5 eV of the Fermi level the density of states, per eV and atom and averaged over about 0.1 eV, is highest (1.20) at +1.05 eV. Within 1.5 eV of the Fermi level it is lowest (0.18) at −1.20 eV."]}, "run_times": {"this_property": ["Our DFT code, r²SCAN single point with density of states, 2 runs (14 atoms, 8×8×8 k-mesh, 15×15×15 k-mesh for the density of states): 7.9 to 8.0 min each on 16 vCPUs (Intel Xeon).", "Of these, the runs added for the analysis of the shells (methods run: r²SCAN) used 2.1 vCPU-hours.", "Of these, the runs added for the analysis of the Fermi level (methods run: r²SCAN) used 2.1 vCPU-hours.", "A calculation may also rest on runs that weren't added for it."]}}